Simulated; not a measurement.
{"formula": "CuInAl", "space_group": "P4/nmm", "property": "orbital make-up of the electronic states", "method": {"name": "r²SCAN, with Löwdin's projections of the states", "program": "our DFT code", "known_error": "In our tests on 61 crystals, our DFT code and VASP agreed within 0.05 eV on a centre and 1 point on a share nine times in ten, but another choice of orbitals often changes a share by 10 to 60% of itself, and typically moves a centre by 0.1 eV, or by 0.3 for an early metal's d and 0.7 for a metal's p."}, "notes": ["Our DFT code projects the states on free atoms' orbitals, made orthogonal by Löwdin's method, and our own script averages over energy, so counts and shares are approximate.", "A shell's centre is the mean energy of the middle 80% of its filled states, over all its element's atoms, and its marks are the means around their 10% and 90% points. Its count includes its share of the bonds, so a formally empty shell has one too.", "Energies are from the Fermi level, and states are counted down to −12 eV, or −17 for In 5s, In 5p and Al 3p. A shell may have gaps between its marks, so its centre is a mean and needn't be a level. Weight in a distant band can pull a mark far out, and the centre too.", "Densities of states are of both spins, and are converged to about 5%, except beside narrow peaks and in dips. Those at the Fermi level are averaged over about 0.1 eV, so beside a steep edge they take in its tail.", "The rest of the states lies in shells that aren't named, such as most elements' outer s, or in no orbital, as between the atoms. Most metals' empty p shells aren't projected on, so their neighbours' counts and shares take in part of that weight.", "These states are calculated without spin–orbit coupling, which would split In 5p."], "values": {"filled_shells": {"Cu 3d": {"electrons_per_atom": 9.7, "centre_eV": -3.96, "lower_mark_eV": -4.7, "upper_mark_eV": -3.2}, "In 5s": {"electrons_per_atom": 1.1, "centre_eV": -5.97, "lower_mark_eV": -9.4, "upper_mark_eV": -1.8}, "In 5p": {"electrons_per_atom": 2.2, "centre_eV": -3.58, "lower_mark_eV": -8.0, "upper_mark_eV": -0.7}, "Al 3p": {"electrons_per_atom": 2.2, "centre_eV": -3.46, "lower_mark_eV": -7.5, "upper_mark_eV": -0.7}}, "states_at_the_fermi_level_per_eV_per_atom": 0.28, "mean_states_per_eV_per_atom_in_ranges_from_the_fermi_level": {"−1.5 to 0 eV": 0.34, "−0.3 to 0 eV": 0.29, "0 to 0.3 eV": 0.28, "0 to 1.5 eV": 0.27}, "shares_at_the_fermi_level_percent": {"In 5p": 35, "Al 3p": 34, "Cu 3d": 7, "In 5s": 7, "the rest": 16}, "states_at_the_fermi_level_per_eV_per_atom_of_its_element": {"Cu 3d": 0.061, "In 5s": 0.06, "In 5p": 0.3, "Al 3p": 0.29}}, "structure": {"origin_choice": 2, "cell": {"a": 4.254, "c": 6.009}, "sites": [["Cu", "2c", 0.25, 0.25, 0.2794], ["In", "2a", 0.75, 0.25, 0], ["Al", "2b", 0.75, 0.25, 0.5]], "relaxed_in": "r²SCAN", "starting_structure": "a calculated one from the Open Quantum Materials Database"}, "ground_state": {"method": "r²SCAN", "program": "our DFT code", "energy_above_hull_meV_per_atom": 61, "magnetic_order": "none"}, "notes_on_the_results": {"notes": ["Within 1.5 eV of the Fermi level the density of states, per eV and atom and averaged over about 0.1 eV, is highest (0.39) at the lower end of that range. Within 1.5 eV of the Fermi level it is lowest (0.26) at +0.55 eV."]}, "run_times": {"this_property": ["Our DFT code, r²SCAN single point with density of states (6 atoms, 384 k-points, 2,816-point k-mesh for the density of states): 25 s on 4 vCPUs (AMD EPYC)."]}}